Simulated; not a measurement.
{"step": "Ta(HBr)N* → TaN* + HBr*", "face": "ε-TaN(10-11)", "about": "Part of a network of reactions for the thermal atomic layer deposition of TaN on itself. The slab was cut from the crystal at rev-vdW-DF2's lattice (a = 5.210, c = 2.913 Å), and is 9.2 Å thick, with its lowest 58% of atoms held and N outermost. In rev-vdW-DF2 it had the lowest surface energy of 12 endings with the film's own formula, of 4 low-index faces that aren't polar, each in its smallest cell. In rev-vdW-DF2's tests of this slab with Cl, CO and an adatom, a finer k-mesh than the energies' moved an energy of adsorption by up to 0.02 eV (0.7%), a wider cell (where the site was the same) by 0.006 eV (0.3%), and more held layers by 0.03 eV (1.1%), where the percentages are of those energies' mean size. Vibrations are taken on a rigid slab, so by the reduced mass the stretch of a bond to one of its N, other than H's, can be a quarter or more too low. The film is taken to be this form of the crystal, though it may grow in another, or be amorphous.", "method": "Plane-wave PAW DFT in our DFT code. rev-vdW-DF2 made the structures and vibrations, from starts that learned potentials proposed, and r²SCAN+rVV10, optB88-vdW and RPBE are single points on those structures. optB88-vdW is close kin to rev-vdW-DF2, so their agreement shows little, and RPBE has no dispersion, so it binds large fragments too weakly. A star marks what is adsorbed. Each fragment is alone in its cell on a clean face, where a film that grows is crowded and rough. Energies are electronic, with no zero-point energy unless they say so. The slab is Ta48N48, with its lowest 56 atoms held, in a cell of 1.12 nm² by 27.5 Å, with a dipole correction. Its k-mesh is 2×2 shifted for structures and 3×3 shifted for energies, which are extrapolated from a Gaussian smearing of 0.2 eV. Each energy had a search for lower electronic states. rev-vdW-DF2's also tested for a magnet, and the other methods have spin only where it found one. Wavenumbers are with the slab held still, so by the reduced mass the stretch of a bond to one of its atoms is too low, by up to about half where that atom is much the lighter. Reactants and products are each at their lowest found, and apart, from runs that aren't among those timed here. Atoms count as bonded within 1.22 times the sum of their covalent radii plus 0.1 Å, and hollows of different stacking aren't told apart.", "search": "The learned potential PET-MAD began 18 scans and 40 guesses with the bonds half made, and refined the lowest, which it also tried at 24 other places. Another learned potential climbed from 32 copies of the lowest tops. DFT tried 2 of the lowest paths, and a lower one may exist. Moves between sites and conformers are taken to be faster than the step. One calculator jumped between all these structures, which is the likely cause of any warning on its trajectory's energy.", "known_errors": ["Against 15 barriers of small molecules on Ru, Rh, Ir and NiAl, derived from measurements (three are those of functionals that match molecular beams, one of them RPBE), the mean absolute error was 0.41 eV (46% of the mean size) in rev-vdW-DF2, 0.50 (55%) in r²SCAN+rVV10, 0.35 (39%) in optB88-vdW and 0.16 (18%) in RPBE. On average rev-vdW-DF2 put the 7 from the gas 0.56 eV (77%) too low, the 5 splittings on the surface 0.29 eV (31%) too low and the 3 recombinations 0.28 eV (22%) too high. In rev-vdW-DF2, 29 differences between them of over 0.2 eV (0.87 on average) were 58% off, and 86% had the right sign. So rev-vdW-DF2 missed our pass mark (0.2 eV and 25%, with differences under 50% off and 85% right in sign). RPBE met it. Trends between faces are barely tested. No measured case had a halogen, a precursor or a large ligand, or was on Mo or a silicide.", "In all 26 whole reactions that were checked against tabulated enthalpies (of metal halides, carbonyls and RuO₄), all four methods put the way from the gaseous precursor to the film too far uphill, by a mean 1.6 to 1.9 eV a molecule (47% to 57% of the mean size). Their spread doesn't show this error, and how it's shared among the steps is unknown.", "A random 162 steps were searched again on PET-MAD alone, about three times as hard and from another seed. In rev-vdW-DF2 its top was over 0.1 eV lower (about 14% of a typical barrier) in 24, and that much higher in 11. Only 10 of the lower ones were converged saddles that lead to the products, and those were at most 0.5 eV lower.", "As a test of the program alone, VASP made r²SCAN+rVV10 single points on the same structures for 1099 steps of smaller fragments without spin. Its barriers differed from our DFT code's by a mean 0.004 eV (0.6% of their mean size), and by at most 0.03."], "outcome": "The top is a saddle that was converged on DFT's forces, with a negative curvature along its mode. DFT relaxations from its two sides gave the structures before and after it. Those could stop at 0.05 eV/Å, so either may be a shelf and no true minimum.", "top_above_the_reactants_eV": {"r²SCAN+rVV10": 0.95, "optB88-vdW": 0.89, "RPBE": 0.99}, "reaction_energy_eV": {"rev-vdW-DF2": -0.22, "r²SCAN+rVV10": -0.19, "optB88-vdW": -0.23, "RPBE": -0.11, "range": "0.12 eV, 64% of their mean size (0.04 eV without RPBE)", "signs": "agree"}, "rates": {"about": "By transition-state theory, at kT/h over the highest in free energy of the top and the two sides, with no tunnelling, diffusion or count of equivalent paths. Where two fragments meet, a constant is per site, and is to be multiplied by both coverages. The adsorbate's atoms vibrate harmonically on a rigid slab, with imaginary modes and those under 50 cm⁻¹ raised to that, which understates the entropy of what is loosely bound.", "°C": [200, 300, 400], "forward": {"rev-vdW-DF2_zero_point_change_to_the_top_eV": -0.03, "rev-vdW-DF2_prefactor_over_the_top_at_300_°C_per_s": "2.6e+12", "log10_rate_constant_per_s": {"rev-vdW-DF2": [4.2, 5.6, 6.7], "r²SCAN+rVV10": [2.6, 4.4, 5.6], "optB88-vdW": [3.3, 4.9, 6.0], "RPBE": [2.2, 4.0, 5.3], "range": [2.0, 1.6, 1.4], "range_without_RPBE": [1.6, 1.2, 1.1]}}, "backward": {"rev-vdW-DF2_zero_point_change_to_the_top_eV": -0.01, "rev-vdW-DF2_prefactor_over_the_top_at_300_°C_per_s": "4.1e+12", "log10_rate_constant_per_s": {"rev-vdW-DF2": [1.7, 3.7, 5.0], "r²SCAN+rVV10": [0.6, 2.7, 4.2], "optB88-vdW": [0.8, 2.9, 4.4], "RPBE": [0.9, 3.0, 4.5], "range": [1.1, 1.0, 0.8], "range_without_RPBE": [1.1, 1.0, 0.8]}}}, "in_rev-vdW-DF2": {"apart": {"Ta(HBr)N*": "Ta to 1 N and 4 Ta; N to 2 Ta", "TaN*": "Ta to 1 N and 4 Ta; N to 2 Ta", "HBr*": "Br to 1 Ta"}, "along_the_path": {"before": {"eV_against_the_top_on_the_structures_mesh": -0.63, "parting_Ta1–Br2_Å": 2.58, "bonded": "Ta to 2 N and 4 Ta; N to 2 Ta"}, "top": {"eV_against_the_top_on_the_structures_mesh": 0.0, "parting_Ta1–Br2_Å": 3.81, "bonded": "Ta to 2 N and 4 Ta; Br to 1 Ta; N to 2 Ta"}, "after": {"eV_against_the_top_on_the_structures_mesh": -3.63, "parting_Ta1–Br2_Å": 4.35, "bonded": "Ta to 2 N and 4 Ta; Br to 2 Ta; H to 1 Ta; N to 2 Ta"}}, "at_the_top": {"bonds_to_the_slab_Å": {"Ta1–N(s)": [2.0, 2.07], "Ta1–Ta(s)": [2.68, 3.03, 3.22, 3.27], "Br2–Ta(s)": [3.2], "N4–Ta(s)": [2.09, 2.17]}, "own_bonds_Å": {"Br2–H3": 1.48, "Ta1–N4": 1.96}, "bader_charge_e": -0.13, "bader_charges_e": {"Ta1": 1.41, "Br2": -0.19, "H3": 0.09, "N4": -1.44}, "work_function_eV": {"clean": 4.28, "with_it": 3.77}, "d_band_centre_of_the_bonded_atoms_when_clean_eV": 0.92, "largest_move_of_a_slab_atom_Å": 0.18, "wavenumbers_cm-1": "37i 33 48 115 146 185 287 308 322 450 659 2086", "structure_Å": "Ta1 0.00 0.00 0.96; Br2 1.57 -3.28 2.11; H3 0.89 -4.19 3.05; N4 -1.52 1.18 0.56; Ta(s) -1.45 0.04 -1.29; Ta(s) 0.52 2.66 -0.86; Ta(s) 0.58 -2.59 -0.86; N(s) 0.60 0.60 -0.93; Ta(s) 2.67 0.01 -0.46; N(s) -0.95 -1.58 0.18; Ta(s) -2.57 2.65 -0.48"}}, "notes": ["Past the top further bonds part, to give TaHN* + Br*, so the path doesn't end at the equation's products, and any backward rate follows only from detailed balance."], "run_times": ["a search for a fragment's poses with the learned potential PET-MAD (100 atoms): 949 s on 16 vCPUs (Intel Xeon).", "a search for a step's saddles with the learned potential PET-MAD (100 atoms): 1,664 s on 16 vCPUs (AMD EPYC).", "rev-vdW-DF2 search for a saddle and its ends in our DFT code, with the learned potential PET-MAD choosing the steps, 3 runs (100 atoms): 1,598 to 6,996 s each on 16 vCPUs (AMD EPYC, Intel Xeon).", "rev-vdW-DF2 relaxation of a slab in our DFT code (96 atoms): 72 s on 16 vCPUs (AMD EPYC).", "rev-vdW-DF2 single point on a slab in our DFT code, with a search for lower electronic states, 3 runs (96 to 100 atoms): 88 to 847 s each on 16 vCPUs (AMD EPYC, Intel Xeon).", "r²SCAN+rVV10 single point on a slab in our DFT code, with a search for lower electronic states, 2 runs (96 to 100 atoms): 280 to 538 s each on 16 vCPUs (AMD EPYC, Intel Xeon).", "optB88-vdW single point on a slab in our DFT code, with a search for lower electronic states, 2 runs (96 to 100 atoms): 127 to 189 s each on 16 vCPUs (AMD EPYC, Intel Xeon).", "RPBE single point on a slab in our DFT code, with a search for lower electronic states, 2 runs (96 to 100 atoms): 103 to 152 s each on 16 vCPUs (AMD EPYC, Intel Xeon).", "searches for saddles and their ends with a learned potential, and not DFT (100 atoms): 28 s on one shared H100.", "rev-vdW-DF2 relaxation of a held top in our DFT code, with the learned potential PET-MAD choosing the steps (100 atoms): 198 s on 16 vCPUs (AMD EPYC).", "rev-vdW-DF2 force constants of an adsorbate by finite differences in our DFT code (100 atoms): 2,238 s on 16 vCPUs (Intel Xeon)."]}